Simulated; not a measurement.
{"formula": "CsAgCu2I4", "space_group": "I222", "property": "band gap", "method": {"name": "HSE06, without phonons or spin–orbit coupling, but for the values that name the coupling", "program": "dft", "known_error": "In our tests on 80 compounds of Cu or Ag, HSE06 missed the measured gap by 0.35 eV on average, and was usually too narrow."}, "notes": ["The change that spin–orbit coupling makes to the gap is from HSE06 made self-consistent with it.", "Coordinates of k are in the reciprocal axes of the conventional cell.", "The remaining notes are on the crystal's structure and ground state.", "r²SCAN binds monovalent Cu in halides too weakly against divalent Cu and the metal, by 0.3 to 0.5 eV for each Cu atom in our tests against measurement. So it makes the real CuCl, CuBr and CuI unstable, and halides with less Cu too stable."], "structure": {"cell": {"a": 7.305, "b": 8.994, "c": 9.102}, "sites": [["Cs", "2a", 0, 0, 0], ["Ag", "2c", 0, 0, 0.5], ["Cu", "4j", 0, 0.5, 0.1379], ["I", "8k", 0.2469, 0.1736, 0.3281]], "relaxed_in": "r²SCAN+rVV10", "starting_structure": "a calculated one from the Alexandria database"}, "values": {"band_gap_eV": 3.6, "gap_type": "indirect", "valence_top_at": "zone-boundary point k = (0, 0, 1)", "conduction_bottom_at": "Γ", "least_direct_gap_eV": 3.9, "least_direct_gap_at": "Γ", "band_gap_with_spin_orbit_eV": 3.56, "least_direct_gap_with_spin_orbit_eV": 3.74}, "ground_state": {"method": "r²SCAN+rVV10", "program": "dft", "energy_above_hull_meV_per_atom": 75, "band_gap_eV": 2.59, "band_gap_with_spin_orbit_eV": 2.57, "magnetic_order": "none"}, "run_times": {"this_property": ["HSE06 single point with band energies (8 atoms, 45 k-points, bands at 7 k-points): 61 s on 16 vCPUs (Intel Xeon).", "HSE06 single point (8 atoms, 16 k-points): 13 s on 16 vCPUs (Intel Xeon).", "HSE06+SOC single point (8 atoms, 16 k-points): 86 s on 16 vCPUs (Intel Xeon).", "Together these used 43 vCPU-minutes."]}}